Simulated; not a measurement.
{"formula": "TaVMn4", "space_group": "F-43m", "property": "electric field gradients and quadrupole couplings", "method": {"name": "r²SCAN", "program": "dft", "known_error": "In our tests on 74 crystals, none a known magnet or with a U, 83 quadrupole couplings lay typically 10% from the measured ones, but small ones can be far off, and in four salts with nearly degenerate d orbitals Fe's Mössbauer splittings were mostly 1.6 to 3 times too large."}, "notes": ["The gradients are for atoms at rest. Vzz is the tensor's principal value of largest size. A coupling is the size of eQVzz/h, for the isotope's tabulated quadrupole moment Q (Stone, IAEA, INDC(NDS)-0833, 2021).", "Spin–orbit coupling is left out, which can move the gradients at and beside Ta. In our tests it moved some heavy elements' by next to nothing, and Bi's in Bi₂Se₃ by over half.", "The gradients are those of the magnetic state, whose order, uneven filling of the orbitals or slight distortion can give a site a gradient or an asymmetry that the structure's symmetry forbids. Where it makes a site's atoms differ, the largest is given. An NQR line leaves out the hyperfine field of that order, which would split it.", "The remaining notes are on the crystal's structure and ground state.", "r²SCAN can give a metal moments that are too large, or that the real one lacks, and can choose the wrong order."], "caution": "Some of these results are doubtful; see the notes after them.", "structure": {"cell": {"a": 6.872}, "sites": [["Ta", "4a", 0, 0, 0], ["V", "4c", 0.25, 0.25, 0.25], ["Mn", "16e", 0.624, 0.624, 0.624]], "relaxed_in": "r²SCAN", "starting_structure": "a calculated one from the Alexandria database"}, "values": {"sites": {"Ta": {"Vzz_1e21_V_per_m2": 0.51, "asymmetry": 0.0, "isotope": "181Ta", "quadrupole_coupling_size_MHz": 39.0, "highest_NQR_line_MHz": 8.36}, "V": {"Vzz_1e21_V_per_m2": 0.75, "asymmetry": 0.0, "isotope": "51V", "quadrupole_coupling_size_MHz": 0.948, "highest_NQR_line_MHz": 0.203}, "Mn": {"Vzz_1e21_V_per_m2": -1.87, "asymmetry": 0.16, "Vzz_axis": "towards a neighbouring Mn", "isotope": "55Mn", "quadrupole_coupling_size_MHz": 14.9, "highest_NQR_line_MHz": 4.44}}}, "ground_state": {"method": "r²SCAN", "program": "dft", "energy_above_hull_meV_per_atom": 148, "magnetic_order": "antiferromagnetic"}, "notes_on_the_results": {"notes": ["By Löwdin's projections, Mn's d orbitals hold 5.84 electrons, and dxy + dx²−y² − (dxz + dyz)/2 − dz² is −0.10, with z along the axis of Vzz. These counts move charge from anions to cations, so they compare only between sites with like neighbours, and to about 0.03 electron. A positive imbalance makes Vzz more positive, but uneven p orbitals, which aren't counted, often outweigh it.", "At Ta and V, a coarser mesh of k-points may change the gradient by up to a quarter, or by 0.04 × 10²¹ V/m² where it is small.", "The remaining notes are on the crystal's structure and ground state.", "In its magnetic order, a distortion strains the crystal by up to 0.3% and shifts atoms by up to 0.04 Å, which is averaged out in the structure that is given."]}, "run_times": {"this_property": ["r²SCAN single point with electric field gradients, 2 runs (12 atoms, spin-polarised): 48 s (490 k-points) and 57 s (1,210 k-points) on 16 vCPUs.", "r²SCAN single point (12 atoms, 490 k-points, spin-polarised): 37 s on 16 vCPUs (AMD EPYC).", "Together these used 38 vCPU-minutes."]}}